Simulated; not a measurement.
{"formula": "MnCuSb", "space_group": "F-43m", "property": "magnetic ground state among collinear orders", "method": {"name": "r²SCAN", "program": "dft", "known_error": "On metals of V to Ni other than oxides and halides in our tests, it told rightly whether a magnet has a net moment or is an antiferromagnet in 82 of 96, made strong magnets' net moments 14% too large on average, and gave moments to 13 of 22 that have no magnetic order."}, "notes": ["The moments are spins alone, and a site's is that within a sphere whose radius is about 0.4 of its atom's shortest bond.", "The values with spin–orbit coupling rest on a further run, with no atom moved and the spins started along c. All the others leave it out.", "r²SCAN can give a metal moments that are too large, or that the real one lacks, and can choose the wrong order.", "r²SCAN's large moments on Mn made several metals' volumes over 5% too large in our tests."], "caution": "Some of these results are doubtful; see the notes after them.", "structure": {"cell": {"a": 6.086}, "sites": [["Mn", "4a", 0, 0, 0], ["Cu", "4c", 0.25, 0.25, 0.25], ["Sb", "4b", 0.5, 0.5, 0.5]], "relaxed_in": "r²SCAN", "starting_structure": "a calculated one from the Materials Project"}, "values": {"magnetic_order": "antiferromagnetic", "kind_of_order_is_decided_in_this_method": true, "net_moment_μB_per_formula_unit": 0.0, "site_moments_μB": {"Mn": [4.2, -4.2]}, "with_spin_orbit": {"sizes_of_spin_moments_μB": {"Mn": 4.2}}, "without_it_on_the_same_k_points": {"sizes_of_spin_moments_μB": {"Mn": 4.2}}, "list_of_orders": [{"order": "the ground state's order (spins opposed in 2/3 of the Mn–Mn pairs at 4.30 Å and none at 6.09 Å)", "energy_meV_per_magnetic_atom": -48}, {"order": "spins opposed in 2/3 of the Mn–Mn pairs at 4.30 Å and 1/3 at 6.09 Å", "energy_meV_per_magnetic_atom": -48}, {"order": "spins opposed in half of the Mn–Mn pairs at 4.30 Å and all at 6.09 Å", "energy_meV_per_magnetic_atom": -38}, {"order": "parallel spins", "energy_meV_per_magnetic_atom": 0}]}, "measured": ["The measured magnetic order is antiferromagnetic, canted, with no net magnetisation, at 4 K, by neutron diffraction, on a powder and a single crystal (Regnat et al., arXiv:1804.03223, 2018).", "The measured ordered moment of its Mn atoms is 3.9 μB, at a low temperature, by neutron diffraction, on a powder and a single crystal (Regnat et al., arXiv:1804.03223, 2018).", "A real order can be non-collinear, or repeat over a longer distance than any of the few arrangements that are calculated.", "An ordered moment that is measured by neutrons includes the orbital part, and in an antiferromagnet is lowered by zero-point fluctuations of the spins, while a calculated one is the spin within a sphere."], "ground_state": {"method": "r²SCAN", "program": "dft", "energy_above_hull_meV_per_atom": 28}, "notes_on_the_results": {"notes": ["By their coarse meshes of k-points, the list's energies can be several meV off.", "Spins are opposed in 2/3 of the Mn–Mn pairs at 4.30 Å and in none at 6.09 Å. The spins form alternating (100) layers, 3.0 Å apart.", "This is the lowest state found from four collinear starts. The list's distances and energies, per Mn, are from rougher runs with fewer k-points, on the structure relaxed from parallel spins. With the full k-points, and relaxed only where that promised a gain, this state lies 47 meV per Mn below parallel spins."]}}